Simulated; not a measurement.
{"formula": "Na3Er2TmO6", "space_group": "C2/m", "property": "relaxed structure and formation energy", "method": {"name": "r²SCAN", "program": "our DFT code", "known_error": "On compounds of trivalent lanthanides with 4f in the core in our tests, it missed measured volumes by 1.5% and five formation enthalpies by 0.1 eV per atom on average. Its competing phases and elements may have used any of our builds. Put on one zero, their energies agreed within 0.13 meV per atom in nine of ten, but about one magnetic run in fifty ended in another state."}, "notes": ["A learned potential took the relaxation's first steps, and DFT finished it. No distortion of lower symmetry was looked for, except any that an order of spins or orbitals brings, so the crystal may be unstable against one.", "The hull is built from a list of measured and predicted phases of these elements, in the same method. Most of those were relaxed by a learned potential and then loosely by DFT, which in a few left the potential's cell as it was.", "A label such as Na1 counts that element's sites, in the structure's order.", "The formation energy is relative to bcc Na, hcp Er (taken without spin, though weak 5d moments would lower that metal by about 20 meV per atom in r²SCAN with 4f frozen), hcp Tm (taken without spin, though weak 5d moments would lower that metal by about 25 meV per atom in r²SCAN with 4f frozen) and O₂ molecules.", "Our list of phases has no other structure of this formula, so none was compared.", "Er and Tm are calculated as trivalent, with their 4f electrons held in the core, so those moments and levels are left out. Their PAW files are pslibrary's, regenerated with an added f projector that was set by agreement with VASP.", "Holding 4f in the core leaves false steps in formation energy from one lanthanide to the next. In our tests against measurement, and relative to La₂O₃, the sesquioxides in plain r²SCAN are bound too weakly by 0.4 eV for each Pr, 0.25 for Nd and 0.1 for Sm, and too strongly by up to 0.1 for Tb to Er and 0.2 for Tm. Gd's and Lu's, with 4f in the valence, are 0.15 and 0.2 too weak on that scale. The steps are smaller in alloys. The energy above the hull mostly cancels these steps. A frozen 4f shell overstates the lanthanides' contraction. In our r²SCAN tests against measured cells, insulators' volumes were typically 2% too large with Pr or Nd and 1 to 2% too small with Dy to Tm, against 0.5% too large with Y, La or Lu. Tm's empty 4f level may really lie below the conduction band, and narrow the gap.", "The gap in r²SCAN is usually too narrow, unless a real 4f level lies inside it."], "values": {"formation_energy_eV_per_atom": -3.128, "energy_above_hull_meV_per_atom": 5, "band_gap_eV": 5.01, "gap_is_direct": true, "least_direct_gap_eV": 5.01, "density_g_per_cm3": 6.95, "volume_Å3_per_atom": 13.3, "magnetic_order_without_4f_moments": "none", "dimensions_of_bonding": 3, "is_polar": false, "nearest_neighbours_Å": {"Tm–O": 2.24, "Er–O": 2.26, "Na–O": 2.49}, "neighbours": {"Na1": "6 O (4 at 2.50 and 2 at 2.51 Å) [NaO₆ octahedron, angles 84 to 96°]", "Na2": "6 O (2 at 2.49, 2 at 2.50 and 2 at 2.51 Å) [NaO₆ octahedron, angles 84 to 96°]", "Er": "6 O at 2.26 Å [ErO₆ octahedron, angles 84 to 96°]", "Tm": "6 O at 2.24 Å [TmO₆ octahedron, angles 84 to 96°]", "O1": "1 Tm at 2.24 Å, 2 Er at 2.26 Å and 3 Na (2 at 2.49 and 1 at 2.51 Å)", "O2": "1 Tm at 2.24 Å, 2 Er at 2.26 Å and 3 Na (2 at 2.50 and 1 at 2.51 Å)"}, "shortest_distances_of_other_pairs_Å": {"Na–Na": 3.34, "Er–Er": 3.35, "Er–Tm": 3.35, "Na–Tm": 3.35, "Na–Er": 3.35}, "lowest_mixture_of_other_formulas": [{"formula": "NaErO2", "space_group": "C2/c", "share_of_atoms": 0.667, "formation_energy_eV_per_atom": -3.124, "structure_is_from": "the Materials Project"}, {"formula": "NaTmO2", "space_group": "C2/c", "share_of_atoms": 0.333, "formation_energy_eV_per_atom": -3.152, "structure_is_from": "the Materials Project"}], "energy_above_that_mixture_meV_per_atom": 5}, "structure": {"cell": {"a": 5.8, "b": 10.047, "c": 5.809, "beta": 109.44}, "sites": [["Na", "2a", 0, 0, 0], ["Na", "4g", 0, 0.334, 0], ["Er", "4h", 0, 0.1667, 0.5], ["Tm", "2d", 0, 0.5, 0.5], ["O", "4i", 0.2386, 0, 0.7107], ["O", "8j", 0.2361, 0.3342, 0.7109]], "relaxed_in": "r²SCAN", "before_relaxation": {"source": "a calculated one from the Alexandria database", "space_group": "C2/m", "cell": {"a": 5.855, "b": 10.141, "c": 5.9, "beta": 109.32}, "sites": [["Na", "2a", 0, 0, 0], ["Na", "4g", 0, 0.3338, 0], ["Er", "4h", 0, 0.1667, 0.5], ["Tm", "2d", 0, 0.5, 0.5], ["O", "4i", 0.2379, 0, 0.7089], ["O", "8j", 0.2356, 0.3341, 0.7091]]}}, "notes_on_the_results": {"notes": ["Through its 6 O, each Na shares edges with 6 Na, 4 Er and 2 Tm, and corners with 4 Er and 2 Tm. Through its 6 O, Er shares edges with 6 Na, 3 Er and 3 Tm, and corners with 6 Na. Through its 6 O, Tm shares edges with 6 Na and 6 Er, and corners with 6 Na.", "No moments survive from a start with parallel spins.", "The band gap is direct, at Γ."]}, "run_times": {"relaxation_and_ground_state": ["The learned potential PET-OMat, first guess at the structure, which DFT may not use (12 atoms): 10 s on 4 vCPUs (AMD EPYC).", "Our DFT code, r²SCAN single point, 2 runs (12 atoms): 20 s (63 k-points, spin-polarised) and 21 s (294 k-points) on 4 vCPUs (Intel Xeon).", "Our DFT code, r²SCAN relaxation (12 atoms, 63 k-points, 5 steps): 23 s on 4 vCPUs (Intel Xeon).", "Our DFT code, r²SCAN single point with band energies, 2 runs (12 atoms, 4×4×4 k-mesh): 14 s (bands at 5 k-points) and 27 s (bands at 94 k-points) on 4 vCPUs (Intel Xeon).", "Together these used 7.7 vCPU-minutes."]}}